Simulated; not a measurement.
{"formula": "Y4Cu3Au", "space_group": "Pmm2", "property": "Bader charges", "method": {"name": "r²SCAN, with Bader's analysis of the density", "program": "our DFT code", "known_error": "In our tests on over 100 crystals, our DFT code's and VASP's mean charges of an element differed by 0.01 e in the median, and by about 0.3 e at most, in perchlorates, where our DFT code's match a calculation with all the electrons."}, "notes": ["Sites are numbered by element in the order of the structure's list, and are given only where an element's atoms differ by 0.05 e or more.", "A Bader charge is not an oxidation state: in a salt it's usually smaller, and in an alloy it also counts how the atoms share the space.", "Our own script averages the atoms' charges, and gives any maximum of the density on a bond between two like atoms of a non-metal or metalloid to those atoms.", "Electrons between the atoms, as in an electride, count as an atom's unless the density has a maximum there.", "The values leave out spin–orbit coupling."], "values": {"mean_charges_e": {"Y": 1.56, "Cu": -1.44, "Au": -1.94}, "charges_of_unlike_sites_e": {"Y1": 1.63, "Y2": 1.56, "Y3": 1.5, "Y4": 1.56, "Cu1": -1.49, "Cu2": -1.51, "Cu3": -1.31}, "mean_basin_volumes_Å3": {"Y": 17.4, "Cu": 25.4, "Au": 31.6}}, "structure": {"cell": {"a": 3.768, "b": 4.529, "c": 10.402}, "sites": [["Y", "1a", 0, 0, 0], ["Y", "1b", 0, 0.5, 0.2858], ["Y", "1c", 0.5, 0, 0.5042], ["Y", "1d", 0.5, 0.5, 0.7739], ["Cu", "1a", 0, 0, 0.7105], ["Cu", "1b", 0, 0.5, 0.5704], ["Cu", "1c", 0.5, 0, 0.2204], ["Au", "1d", 0.5, 0.5, 0.0636]], "relaxed_in": "r²SCAN", "starting_structure": "a calculated one from the Alexandria database"}, "ground_state": {"method": "r²SCAN", "program": "our DFT code", "energy_above_hull_meV_per_atom": 11, "magnetic_order": "none"}, "run_times": {"this_property": ["Our DFT code, r²SCAN single point with Bader charges (8 atoms, 504 k-points): 45 s on 4 vCPUs (AMD EPYC)."]}}